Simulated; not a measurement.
{"formula": "La2ZrSe5", "space_group": "Pnma", "property": "electric field gradients and quadrupole couplings", "method": {"name": "r²SCAN+rVV10", "program": "dft", "known_error": "In our tests on 74 crystals, 83 quadrupole couplings of various elements lay typically 10% from the measured ones, and within 25% four times in five, though small ones can be far off."}, "notes": ["The gradients are for atoms at rest. Vzz is the tensor's principal value of largest size. A coupling is the size of eQVzz/h, for the isotope's tabulated quadrupole moment Q (Stone, IAEA, INDC(NDS)-0833, 2021). A site's number counts its element's sites in the structure's order."], "caution": "The crystal's structure or ground state is in some doubt; see the notes after the results.", "structure": {"cell": {"a": 11.999, "b": 8.558, "c": 7.734}, "sites": [["La", "8d", 0.1724, 0.0001, 0.0568], ["Zr", "4c", 0.0099, 0.25, 0.5756], ["Se", "4c", 0.0048, 0.25, 0.9445], ["Se", "4c", 0.1913, 0.25, 0.3572], ["Se", "4c", 0.2908, 0.25, 0.8388], ["Se", "8d", 0.0747, 0.5366, 0.6771]], "relaxed_in": "r²SCAN+rVV10", "starting_structure": "a calculated one from the Materials Project"}, "values": {"sites": {"La": {"Vzz_1e21_V_per_m2": 6.26, "asymmetry": 0.35, "Vzz_axis": "at 68° to its shortest bond (to Se)", "isotope": "139La", "quadrupole_coupling_size_MHz": 31.2, "highest_NQR_line_MHz": 6.59}, "Zr": {"Vzz_1e21_V_per_m2": 5.58, "asymmetry": 0.68, "isotope": "91Zr", "quadrupole_coupling_size_MHz": 23.8, "highest_NQR_line_MHz": 6.63}, "Se1": {"Vzz_1e21_V_per_m2": 3.8, "asymmetry": 0.6}, "Se2": {"Vzz_1e21_V_per_m2": -1.75, "asymmetry": 0.72}, "Se3": {"Vzz_1e21_V_per_m2": -3.91, "asymmetry": 0.8}, "Se4": {"Vzz_1e21_V_per_m2": 4.47, "asymmetry": 0.72}}}, "ground_state": {"method": "r²SCAN+rVV10", "program": "dft", "energy_above_hull_meV_per_atom": 0, "magnetic_order": "none"}, "notes_on_the_results": {"notes": ["The remaining notes are on the crystal's structure and ground state.", "At its size, the gap in r²SCAN+rVV10 is typically 20 to 40% too narrow, by our tests, and can be under half the real one."]}, "run_times": {"this_property": ["r²SCAN+rVV10 single point with electric field gradients (32 atoms, 72 k-points): 42 s on 16 vCPUs (AMD EPYC)."]}}